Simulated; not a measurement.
{"formula": "CaScMg4", "space_group": "C2/m", "property": "relaxed structure and formation energy", "method": {"name": "r²SCAN", "program": "dft", "known_error": "On alloys and other crystals with few anions or none in our tests, it missed measured formation enthalpies by 0.05 eV per atom and volumes by 1.5% on average. Its competing phases and elements may have used any of our builds. Put on one zero, their energies agreed within 0.13 meV per atom in nine of ten, but about one magnetic run in fifty ended in another state."}, "notes": ["A learned potential took the relaxation's first steps, and DFT finished it. No distortion of lower symmetry was looked for, except any that an order of spins or orbitals brings, so the crystal may be unstable against one.", "The hull is built from a list of measured and predicted phases of these elements, in the same method. Most of those were relaxed by a learned potential and then loosely by DFT, which in a few left the potential's cell as it was.", "In our tests the cohesive energies of 22 transition metals missed by 0.4 eV per atom on average, and a compound carries its elements' errors in proportion.", "The states at the Fermi level are averaged over about 0.1 eV.", "A label such as Mg1 counts that element's sites, in the structure's order.", "The formation energy is relative to fcc Ca, hcp Sc (ferromagnetic in r²SCAN, unlike the real metal; the moments lower that metal by about 40 meV per Sc atom) and hcp Mg.", "Our list of phases has no other structure of this formula, so none was compared."], "values": {"formation_energy_eV_per_atom": -0.017, "energy_above_hull_meV_per_atom": 67, "cohesive_energy_eV_per_atom": 2.18, "band_gap_eV": 0.0, "states_at_fermi_level_per_eV_per_atom": 0.59, "unenhanced_sommerfeld_coefficient_mJ_per_K2_per_mol_of_atoms": 1.39, "density_g_per_cm3": 1.98, "volume_Å3_per_atom": 25.42, "magnetic_order": "none", "dimensions_of_bonding": 3, "is_polar": false, "nearest_neighbours_Å": {"Mg–Mg": 3.0, "Sc–Mg": 3.18, "Ca–Mg": 3.35}, "neighbours": {"Ca": "8 Mg (4 at 3.35 and 4 at 3.44 Å), 2 Ca at 3.43 Å and 2 Sc at 3.56 Å", "Sc": "8 Mg (4 at 3.18 and 4 at 3.28 Å), 2 Sc at 3.43 Å and 2 Ca at 3.56 Å [cuboctahedron]", "Mg1": "7 Mg at 3.09 to 3.43 Å, 2 Sc at 3.28 Å and 2 Ca at 3.44 Å", "Mg2": "7 Mg at 3.00 to 3.43 Å, 2 Sc at 3.18 Å and 2 Ca at 3.35 Å"}, "lowest_mixture_of_other_formulas": [{"formula": "CaMg2", "space_group": "P6_3/mmc", "share_of_atoms": 0.5, "formation_energy_eV_per_atom": -0.131, "structure_is_from": "the Materials Project"}, {"formula": "ScMg3", "space_group": "P6_3/mmc", "share_of_atoms": 0.333, "formation_energy_eV_per_atom": -0.033, "structure_is_from": "the Materials Project"}, {"formula": "ScMg", "space_group": "Pm-3m", "share_of_atoms": 0.167, "formation_energy_eV_per_atom": -0.039, "structure_is_from": "the Materials Project"}], "energy_above_that_mixture_meV_per_atom": 67}, "structure": {"cell": {"a": 13.019, "b": 3.427, "c": 7.112, "beta": 106}, "sites": [["Ca", "2a", 0, 0, 0], ["Sc", "2c", 0, 0, 0.5], ["Mg", "4i", 0.3179, 0, 0.1797], ["Mg", "4i", 0.3297, 0, 0.6422]], "relaxed_in": "r²SCAN", "before_relaxation": {"source": "a calculated one from the Alexandria database", "space_group": "C2/m", "cell": {"a": 12.879, "b": 3.46, "c": 7.173, "beta": 106.48}, "sites": [["Ca", "2a", 0, 0, 0], ["Sc", "2c", 0, 0, 0.5], ["Mg", "4i", 0.3188, 0, 0.1808], ["Mg", "4i", 0.3307, 0, 0.6414]]}}, "notes_on_the_results": {"notes": ["No lower state came from starting with parallel or opposed spins."]}, "run_times": {"relaxation_and_ground_state": ["The learned potential PET-MAD, first guess at the structure, which DFT may not use (6 atoms): 12 s on 4 vCPUs (AMD EPYC).", "r²SCAN single point, 8 runs (6 atoms): from 7 s (225 k-points, light settings) to 23 s (600 k-points) on 4 vCPUs (Intel Xeon), summing to 98 s.", "r²SCAN single point, 5 runs (12 atoms, spin-polarised, light settings): from 6 s (120 k-points) to 12 s (144 k-points) on 16 vCPUs, summing to 45 s.", "r²SCAN relaxation (6 atoms, 288 k-points, 5 steps): 7 s on 16 vCPUs (AMD EPYC).", "r²SCAN single point with band energies (6 atoms, 288 k-points, bands at 383 k-points): 10 s on 16 vCPUs (AMD EPYC).", "Together these used 24 vCPU-minutes."]}}